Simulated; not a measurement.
{"formula": "Fr2BrCl", "space_group": "R-3m", "property": "band gap", "method": {"name": "HSE06, without phonons or spin–orbit coupling, but for the values that name the coupling", "program": "dft"}, "notes": ["The change that spin–orbit coupling makes to the gap is from HSE06 made self-consistent with it.", "Coordinates of k are in the reciprocal axes of the conventional cell.", "The remaining notes are on the crystal's structure and ground state.", "Nearly all the compounds of Fr from which the hull is built are copies of like elements' compounds, so a missing competing phase is likelier than usual."], "structure": {"cell": {"a": 5.102, "c": 24.995}, "sites": [["Fr", "6c", 0, 0, 0.2457], ["Br", "3a", 0, 0, 0], ["Cl", "3b", 0, 0, 0.5]], "relaxed_in": "r²SCAN+rVV10", "starting_structure": "a guess, made by putting other elements into another crystal's structure, with its cell estimated from like compounds, by learned potentials and a fit to DFT's volumes"}, "values": {"band_gap_eV": 5.2, "gap_type": "indirect", "valence_top_at": "zone-boundary point k = (0, 0.5, 1)", "conduction_bottom_at": "Γ", "least_direct_gap_eV": 5.26, "least_direct_gap_at": "Γ", "band_gap_with_spin_orbit_eV": 4.96, "least_direct_gap_with_spin_orbit_eV": 5.05}, "ground_state": {"method": "r²SCAN+rVV10", "program": "dft", "energy_above_hull_meV_per_atom": 52, "band_gap_eV": 4.49, "band_gap_with_spin_orbit_eV": 4.28, "magnetic_order": "none"}, "notes_on_the_results": {"notes": ["The remaining notes are on the crystal's structure and ground state.", "Another structure of this formula, one built by analogy with a form of Cs₂BrCl, in space group P4/mmm, lies 44 meV per atom below the crystal."], "on_the_method": {"known_error": "In our tests on ten ionic halides to which it gave 4 to 6 eV, HSE06 was 1.1 to 2.6 eV narrower than the measured band gap."}}, "run_times": {"this_property": ["HSE06 single point (4 atoms, 32 k-points): 8 s on 16 vCPUs (Intel Xeon).", "HSE06 single point with band energies (4 atoms, 25 k-points, bands at 1 k-point): 8 s on 16 vCPUs (Intel Xeon).", "HSE06+SOC single point with band energies (4 atoms, 25 k-points, bands at 1 k-point): 1.9 min on 32 vCPUs (Intel Xeon).", "Together these used 67 vCPU-minutes."]}}